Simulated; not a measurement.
{"formula": "MnTeO4", "space_group": "P2_1/c", "property": "Bader charges", "method": {"name": "r²SCAN+U (U = 1.7 eV on Mn), with Bader's analysis of the density", "program": "our DFT code", "known_error": "In our tests on over 100 crystals, our DFT code's and VASP's mean charges of an element differed by 0.01 e in the median, and by about 0.3 e at most, in perchlorates, where our DFT code's match a calculation with all the electrons."}, "notes": ["A Bader charge is not an oxidation state: in a salt it's usually smaller, and in an alloy it also counts how the atoms share the space.", "Our own script averages the atoms' charges, and gives any maximum of the density on a bond between two like atoms of a non-metal or metalloid to those atoms.", "The values leave out spin–orbit coupling.", "The remaining notes are on the crystal's structure and ground state.", "In our tests on oxides of divalent Mn or Ni, the gap in r²SCAN with a U was mostly too narrow, by up to 1.8 eV.", "r²SCAN+U can choose the wrong magnetic order, or give one to a crystal that really has none."], "caution": "The crystal's structure or ground state is in some doubt; see the notes after the results.", "structure": {"cell": {"a": 5.724, "b": 4.765, "c": 5.584, "beta": 110.88}, "sites": [["Mn", "2a", 0, 0, 0], ["Te", "2d", 0.5, 0, 0.5], ["O", "4e", 0.1863, 0.1706, 0.3762], ["O", "4e", 0.3619, 0.7283, 0.6836]], "relaxed_in": "r²SCAN+U (U = 1.7 eV on Mn)", "starting_structure": "a calculated one from the Alexandria database"}, "values": {"mean_charges_e": {"Mn": 1.62, "Te": 3.41, "O": -1.26}, "mean_basin_volumes_Å3": {"Mn": 10.1, "Te": 8.8, "O": 13.1}}, "ground_state": {"method": "r²SCAN+U", "program": "our DFT code", "energy_above_hull_meV_per_atom": 26, "magnetic_order": "antiferromagnetic"}, "notes_on_the_results": {"notes": ["The remaining notes are on the crystal's structure and ground state.", "Learned potentials relaxed some other structures of this formula and put them higher, and DFT didn't calculate them, so one may still be lower."]}, "run_times": {"this_property": ["Our DFT code, r²SCAN+U single point with Bader charges (24 atoms, 128 k-points, spin-polarised): 42 s on 16 vCPUs (AMD EPYC)."]}}